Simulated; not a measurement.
{"formula": "Ru5Pt", "space_group": "P-62m", "property": "Mössbauer parameters", "of": {"nucleus": "99Ru"}, "method": {"name": "r²SCAN", "program": "dft", "known_error": "In our tests its isomer shifts missed 11 measured ones by 0.06 mm/s on average, of a range of 1.9."}, "notes": ["The parameters are for atoms at rest. Velocities are for the γ ray of 89.4 keV. The coupling is eQVzz, for the excited level's tabulated quadrupole moment Q of +231 mb (Stone, IAEA, INDC(NDS)-0833, 2021). A site's number counts its element's sites in the structure's order.", "The isomer shift is against Ru metal, from the density at the nucleus by a straight line that is fitted to the measured shifts of 11 sites. Four of those are complex ions, which we calculated in salts of our own choice. We haven't compared this nucleus's calculated couplings with measured ones.", "Spin–orbit coupling is left out, which can move the gradients at and beside Pt. In our tests it moved some heavy elements' by next to nothing, and Bi's in Bi₂Se₃ by over half."], "structure": {"cell": {"a": 4.705, "c": 4.307}, "sites": [["Ru", "2c", "1/3", "2/3", 0], ["Ru", "3g", 0.3401, 0, 0.5], ["Pt", "1a", 0, 0, 0]], "relaxed_in": "r²SCAN", "starting_structure": "a calculated one from the Alexandria database"}, "values": {"sites": {"Ru1": {"isomer_shift_mm_per_s": -0.07, "quadrupole_coupling_mm_per_s": -0.15, "Vzz_1e21_V_per_m2": -1.89, "asymmetry": 0, "Vzz_axis": "along c"}, "Ru2": {"isomer_shift_mm_per_s": -0.06, "quadrupole_coupling_mm_per_s": -0.08, "Vzz_1e21_V_per_m2": -1.07, "asymmetry": 0.32, "Vzz_axis": "at right angles to c (towards a neighbouring Ru)"}}, "mean_isomer_shift_mm_per_s": -0.06}, "ground_state": {"method": "r²SCAN", "program": "dft", "energy_above_hull_meV_per_atom": 19, "magnetic_order": "none"}, "notes_on_the_results": {"notes": ["By Löwdin's projections, Ru1's d orbitals hold 7.19 electrons, and dxy + dx²−y² − (dxz + dyz)/2 − dz² is 0.00, with z along the axis of Vzz; Ru2's d orbitals hold 7.19 electrons, and dxy + dx²−y² − (dxz + dyz)/2 − dz² is −0.02, with z along the axis of Vzz. These counts move charge from anions to cations, so they compare only between sites with like neighbours, and to about 0.03 electron. A positive imbalance makes Vzz more positive, but uneven p orbitals, which aren't counted, often outweigh it."]}, "run_times": {"this_property": ["r²SCAN single point with electric field gradients, 2 runs (6 atoms): 29 s (2,940 k-points) and 73 s (5,700 k-points) on 4 vCPUs (AMD EPYC).", "r²SCAN single point (6 atoms, 1,452 k-points): 23 s on 4 vCPUs (AMD EPYC).", "Together these used 8.3 vCPU-minutes."]}}